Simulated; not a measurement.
{"formula": "Tl3AsSe3", "space_group": "R3m", "property": "relaxed structure and ground state", "method": {"name": "r²SCAN+rVV10", "program": "dft", "spin_orbit_shift_from": {"band gap": "r²SCAN+rVV10+SOC", "formation energy": "r²SCAN+rVV10+SOC"}, "in_general": "The crystal is relaxed with density functional theory in a plane-wave PAW code, using r²SCAN+rVV10, with spin. That is r²SCAN, a meta-GGA functional, with the nonlocal rVV10 term for dispersion forces. DFT starts from a learned potential's guess (PET-MAD or PET-OMat) where that lies near the starting structure, and from the starting structure too where the guess goes far. A few collinear magnetic orders are tried wherever a moment survives, and the relaxation keeps the starting symmetry unless such an order lowers it. All this is at 0 K, for perfectly ordered crystals, without zero-point energy, spin–orbit coupling or a Hubbard U."}, "values": {"volume_Å3_per_atom": 28.76, "density_g_per_cm3": 7.63, "formation_energy_eV_per_atom": -0.369, "cohesive_energy_eV_per_atom": 2.97, "band_gap_eV": 0.74, "least_direct_gap_eV": 0.74, "formation_energy_with_spin_orbit_eV_per_atom": -0.315, "band_gap_with_spin_orbit_eV": 0.66, "magnetic_order": "none"}, "structure": {"cell": {"a": 9.901, "c": 7.114}, "sites": [["Tl", "9b", 0.1288, 0.8712, 0], ["As", "3a", 0, 0, 0.5906], ["Se", "9b", 0.1257, 0.8743, 0.4428]], "relaxed_in": "r²SCAN+rVV10", "starting_structure": "a calculated one from the Materials Project", "before_relaxation": {"space_group": "R3m", "cell": {"a": 10.11, "c": 7.133}, "sites": [["Tl", "9b", 0.1321, 0.8679, 0], ["As", "3a", 0, 0, 0.5914], ["Se", "9b", 0.1235, 0.8765, 0.4455]]}}, "notes_on_the_results": {"notes": ["Relaxed Tl₃AsSe₃: space group R3m, 7 atoms in the primitive cell, 28.76 Å³ per atom, 7.63 g/cm³", "Neighbours: Tl has 5 Se (1 at 3.15, 2 at 3.16 and 2 at 3.50 Å) [1 more Se at 3.96 Å]. As has 3 Se at 2.40 Å [AsSe₃ trigonal pyramid]. Se has 1 As at 2.40 Å and 5 Tl (1 at 3.15, 2 at 3.16 and 2 at 3.50 Å). The shortest Tl–As distance is 3.65 Å and Tl–Tl 3.82 Å.", "Formation energy: −0.369 eV per atom, from hcp Tl (space group P6_3/mmc), grey As (space group R-3m) and trigonal Se (space group P3_121).", "Magnetism: no moments survive from a start with parallel spins.", "Band gap (r²SCAN+rVV10): 0.74 eV, direct, at the zone-boundary point k = (0, 1, 0.5). Here k is in the reciprocal axes of the conventional cell.", "Band gap in r²SCAN+rVV10, with spin–orbit coupling: 0.66 eV, against 0.74 eV without it. With it the gap is direct, or nearly so.", "In r²SCAN+rVV10 the coupling raises the formation energy by 0.054 eV per atom, to −0.315."]}, "run_times": {"this_calculation": ["r²SCAN+rVV10 single point, 2 runs (7 atoms): 12 s (4×4×4 k-mesh) and 47 s (54 k-points, spin-polarised) on 4 vCPUs (Intel Xeon).", "r²SCAN+rVV10 relaxation (7 atoms, 100 k-points, 9 steps): 2.4 min on 4 vCPUs (Intel Xeon).", "r²SCAN+rVV10 relaxation (7 atoms, 6×6×6 k-mesh, 5 steps): 29 s on 16 vCPUs (Intel Xeon).", "r²SCAN+rVV10 single point with band energies (7 atoms, 5×5×5 k-mesh, bands at 103 k-points): 7 s on 16 vCPUs (AMD EPYC).", "r²SCAN+rVV10 single point with band energies (7 atoms, 5×5×5 k-mesh, bands at 17 k-points): 18 s on 4 vCPUs (Intel Xeon).", "r²SCAN+rVV10+SOC single point with band energies (7 atoms, 4×4×4 k-mesh, bands at 9 k-points): 22 s on 16 vCPUs (Intel Xeon).", "Together these used 30 vCPU-minutes."]}}